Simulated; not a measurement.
{"formula": "InGeF7", "space_group": "P2_1", "property": "refractive index and optical absorption", "method": {"name": "r²SCAN by independent particles, moved to HSE06's gap, without excitons, local fields, phonons or spin–orbit coupling", "program": "dft", "known_error": "In our tests on 54 crystals with direct gaps over 1.2 eV, it missed the refractive index measured below the gap by 3% on average, while Abbe numbers were about a quarter too high, and absorption near the edge was often only half the measured."}, "notes": ["The onsets rest on HSE06's gap, which is too narrow in such halides, and leave out excitons, which lower a real edge and so take back part of that error. In our tests on five, that gap lay from 1.5 eV under the measured edge of absorption to 0.3 above it.", "The remaining notes are on the crystal's structure and ground state.", "The gap of a halide in r²SCAN is typically 25 to 35% too narrow, by our tests."], "structure": {"cell": {"a": 5.518, "b": 5.256, "c": 7.898, "beta": 106.35}, "sites": [["In", "2a", 0.1353, 0, 0.2013], ["Ge", "2a", 0.3346, 0.0118, 0.7276], ["F", "2a", 0.0542, 0.209, 0.6897], ["F", "2a", 0.0547, 0.7069, 0.0152], ["F", "2a", 0.144, 0.727, 0.7075], ["F", "2a", 0.2837, 0.0098, 0.4925], ["F", "2a", 0.3962, 0.0305, 0.9561], ["F", "2a", 0.3806, 0.3248, 0.2533], ["F", "2a", 0.484, 0.8016, 0.273]], "relaxed_in": "r²SCAN", "starting_structure": "a guess, made by putting other elements into another crystal's structure, and relaxing or resizing it with learned potentials"}, "values": {"refractive_index_at_long_wavelengths": 1.49, "electronic_permittivity": 2.21, "refractive_index_at_589_nm": 1.49, "refractive_index_at_589_nm_by_polarisation": {"at 5° from a": 1.49, "along b": 1.5, "nearly perpendicular to the ab plane": 1.5}, "birefringence_at_long_wavelengths": 0.013, "birefringence_at_589_nm": 0.014, "abbe_number": 79, "onset_of_direct_absorption_at_1_per_μm_eV": 5.92, "onset_above_band_gap_eV": 0.17, "onset_of_direct_absorption_at_10_per_μm_eV": 7.26, "direct_absorption_at_589_nm_per_μm": 0, "efficiency_of_an_ideal_solar_cell_0.5_μm_thick_by_direct_absorption_percent": 0.0}, "ground_state": {"method": "r²SCAN", "program": "dft", "energy_above_hull_meV_per_atom": 0, "magnetic_order": "none"}, "notes_on_the_results": {"notes": ["Every transition is moved up by 1.46 eV, which makes the least direct gap 5.75 eV, as in HSE06. That is also its band gap.", "The transition across r²SCAN's least direct gap, at Γ, is weak: its Kane energy 2|p|²/m is 0.29 eV, as a mean over polarisations. The first transition at that point whose mean Kane energy is 1 eV or more lies 1.31 eV higher.", "Some polarisation reaches 1 per μm at 5.85 eV, and at 6.39 eV all of them do, a spread of 0.54 eV. The first polarisation lies along b and the last at 46° from c, 90° apart.", "Up to 13 eV, the mean ε₂, smoothed, has a peak of 1.3 at 11.4 eV."]}, "run_times": {"this_property": ["HSE06 single point with band energies (18 atoms, 24 k-points, bands at 4 k-points): 25 s on 16 vCPUs (AMD EPYC).", "r²SCAN single point with independent-particle optics, 2 runs (18 atoms, 72 k-points): 34 s (1 k-point for the optics, 30 empty bands) and 6.2 min (50 empty bands) on 4 vCPUs (AMD EPYC).", "Together these used 34 vCPU-minutes."]}}